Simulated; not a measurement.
{"formula": "K2UHfN4", "space_group": "P2/m", "property": "electric field gradients and quadrupole couplings", "method": {"name": "r²SCAN", "program": "dft", "known_error": "In our tests on 74 crystals, 83 quadrupole couplings of various elements lay typically 10% from the measured ones, and within 25% four times in five, though small ones can be far off."}, "notes": ["The gradients are for atoms at rest. Vzz is the tensor's principal value of largest size. A coupling is the size of eQVzz/h, for the isotope's tabulated quadrupole moment Q (Stone, IAEA, INDC(NDS)-0833, 2021). A site's number counts its element's sites in the structure's order. The gradients are calculated with harder PAW data than usual, which can change the gradients at elements other than U by about a tenth.", "Spin–orbit coupling is left out, which can move the gradients at and beside U and Hf. In our tests it moved some heavy elements' by next to nothing, and Bi's in Bi₂Se₃ by over half.", "The remaining notes are on the crystal's structure and ground state.", "In our tests against measurement, r²SCAN bound U₂N₃ too strongly, by 0.12 to 0.15 eV per atom, though it had UN's formation energy right.", "The gap in r²SCAN is typically 20 to 30% too narrow, by our tests.", "With spin–orbit coupling a gap in r²SCAN is usually too narrow, so it needn't be nearer the real one than the gap without."], "values": {"sites": {"K1": {"Vzz_1e21_V_per_m2": -5.62, "asymmetry": 0.12, "isotope": "39K", "quadrupole_coupling_size_MHz": 8.2, "highest_NQR_line_MHz": 4.11}, "K2": {"Vzz_1e21_V_per_m2": -5.36, "asymmetry": 0.01, "isotope": "39K", "quadrupole_coupling_size_MHz": 7.82, "highest_NQR_line_MHz": 3.91}, "U": {"Vzz_1e21_V_per_m2": 69.6, "asymmetry": 0.36, "Vzz_axis": "at 62° to its shortest bond (to N)"}, "Hf": {"Vzz_1e21_V_per_m2": 19.0, "asymmetry": 0.74, "isotope": "177Hf", "quadrupole_coupling_size_MHz": 1548, "highest_NQR_line_MHz": 312}, "N1": {"Vzz_1e21_V_per_m2": 1.52, "asymmetry": 0.3, "isotope": "14N", "quadrupole_coupling_size_MHz": 0.75, "highest_NQR_line_MHz": 0.618}, "N2": {"Vzz_1e21_V_per_m2": 0.92, "asymmetry": 0.47, "isotope": "14N", "quadrupole_coupling_size_MHz": 0.452, "highest_NQR_line_MHz": 0.392}}}, "structure": {"cell": {"a": 5.757, "b": 3.447, "c": 6.657, "beta": 106.7}, "sites": [["K", "1a", 0, 0, 0], ["K", "1e", 0.5, 0.5, 0], ["U", "1f", 0, 0.5, 0.5], ["Hf", "1g", 0.5, 0, 0.5], ["N", "2m", 0.2195, 0, 0.6654], ["N", "2n", 0.2695, 0.5, 0.3358]], "relaxed_in": "r²SCAN", "starting_structure": "a calculated one from the Alexandria database"}, "ground_state": {"method": "r²SCAN", "program": "dft", "energy_above_hull_meV_per_atom": 0, "magnetic_order": "none"}, "run_times": {"this_property": ["r²SCAN single point with electric field gradients (8 atoms, 288 k-points, 800 eV cutoff): 21 s on 4 vCPUs (AMD EPYC)."]}}